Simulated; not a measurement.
{"formula": "LaLuO3", "space_group": "R-3", "property": "lattice thermal conductivity", "of": {"temperature_K": 600}, "method": {"name": "the phonons' Boltzmann equation with three-phonon, four-phonon and isotope scattering, and wave-like tunnelling between branches, on forces from r²SCAN", "program": "The DFT code, phono3py 4.13 and FourPhonon 1.3, with our own scripts for the force constants", "known_error": "In our test of r²SCAN near 300 K on 7 crystals with such strongly damped phonons, it was typically a factor of 1.4 from the measured value, and mostly too low."}, "notes": ["La and Lu are ordered here on sites with like surroundings, over which a real sample may mix them at random. The conductivity is the ordered model's. Scattering by disorder is left out, so the disordered alloy's may be several times lower, above all where it mixes unlike masses.", "The conductivity is a mean over directions, for the perfect lattice as it is at 0 K, whether or not that survives to this temperature.", "The force constants were fitted to the forces in 142 randomly displaced supercells, with Born charges found by perturbation theory with r²SCAN.", "The strongest bonds set the cubic forces' share, which says little of a loosely held atom.", "The carriers' medians are weighted by the heat that each mode carries, and that of the free path needn't be the product of the other two. These medians follow whichever modes still carry the heat, so more scattering can raise them.", "Branches are counted from the lowest at each wavevector.", "The phonons' mesh has 1,089 wavevectors, and a listed mode's share of the heat is that of all its equivalent wavevectors together. The modes nearest Γ also stand for the longer waves that the mesh misses, so their shares, and those of the lowest frequencies, depend on the mesh.", "Tunnelling between branches is in the conductivity, and is left out of the shares of the heat and of the medians.", "Wavevectors q are in the reciprocal axes of the conventional cell.", "The remaining notes are on the crystal's structure and ground state.", "The gap in r²SCAN is typically 20 to 30% too narrow, by our tests."], "caution": "Some of these results are doubtful; see the notes after them.", "values": {"conductivity_W_per_m_K": 3.2, "conductivity_by_axis_W_per_m_K": {"a": 3.4, "b": 3.4, "c": 2.8}, "isotopically_pure_conductivity_W_per_m_K": 3.2, "conductivity_in_100_nm_grains_W_per_m_K": 2.4, "conductivity_by_axis_within_one_100_nm_grain_W_per_m_K": {"a": 2.6, "b": 2.6, "c": 2.1}, "frequency_below_which_heat_is_carried_in_100_nm_grains_cm-1": {"50%": 59, "90%": 160}, "percent_of_heat_by_the_lowest_three_branches_in_100_nm_grains": 67, "lattice_thermal_diffusivity_mm2_per_s": 1.3, "isochoric_heat_capacity_MJ_per_m3_K": 2.55, "heat_carriers": {"median_free_path_nm": 28, "median_speed_km_per_s": 2.4, "median_lifetime_ps": 9.5, "percent_of_heat_capacity_that_carries_half_the_heat": 0.64}, "frequency_below_which_heat_is_carried_cm-1": {"50%": 47, "90%": 139}, "percent_of_heat_by_frequency_cm-1": {"0 to 25": 15, "25 to 50": 38, "50 to 75": 21, "75 to 100": 7, "100 to 125": 6, "125 to 150": 5, "150 to 175": 2, "175 to 200": 1, "200 to 225": 0, "225 to 250": 1, "over 250": 4}, "percent_of_heat_by_branch": {"1": 19, "2": 31, "3": 26, "4": 4, "5": 4, "6": 3, "7 to 30": 14}, "modes_that_carry_the_most_heat": [{"branch": 3, "at": "q = (1/11, 0, 0)", "equivalent_wavevectors": 6, "frequency_cm-1": 33, "speed_km_per_s": 5.4, "lifetime_ps": 27, "percent_of_heat": 6.8}, {"branch": 2, "at": "q = (1/11, 0, 0)", "equivalent_wavevectors": 6, "frequency_cm-1": 17, "speed_km_per_s": 2.9, "lifetime_ps": 64, "percent_of_heat": 4.5}, {"branch": 3, "at": "q = (1/11, 0, 1/3)", "equivalent_wavevectors": 6, "frequency_cm-1": 46, "speed_km_per_s": 4.9, "lifetime_ps": 13, "percent_of_heat": 2.8}, {"branch": 2, "at": "q = (0, 1/11, 1/3)", "equivalent_wavevectors": 6, "frequency_cm-1": 26, "speed_km_per_s": 2.9, "lifetime_ps": 36, "percent_of_heat": 2.7}, {"branch": 2, "at": "q = (1/11, 0, 1/3)", "equivalent_wavevectors": 6, "frequency_cm-1": 24, "speed_km_per_s": 2.5, "lifetime_ps": 41, "percent_of_heat": 2.4}, {"branch": 1, "at": "q = (1/11, 0, 0)", "equivalent_wavevectors": 6, "frequency_cm-1": 13, "speed_km_per_s": 2.3, "lifetime_ps": 50, "percent_of_heat": 2.3}, {"branch": 3, "at": "q = (0, 0, 1/3)", "equivalent_wavevectors": 2, "frequency_cm-1": 31, "speed_km_per_s": 4.1, "lifetime_ps": 32, "percent_of_heat": 2.2}, {"branch": 1, "at": "q = (0, 1/11, 1/3)", "equivalent_wavevectors": 6, "frequency_cm-1": 23, "speed_km_per_s": 2.5, "lifetime_ps": 38, "percent_of_heat": 2.2}], "heat_capacity_weighted_anharmonic_linewidth_percent_of_frequency": 5.9, "cubic_forces_at_classical_thermal_displacements_percent_of_harmonic": 21, "four_phonon_percent_of_heat_carrying_phonons_scattering": 8, "tunnelling_percent_of_conductivity": 16}, "structure": {"cell": {"a": 5.89, "c": 15.474}, "sites": [["La", "6c", 0, 0, 0.1321], ["Lu", "6c", 0, 0, 0.3516], ["O", "18f", 0.0273, 0.3038, 0.2538]], "relaxed_in": "r²SCAN", "starting_structure": "a calculated one from the Open Quantum Materials Database"}, "ground_state": {"method": "r²SCAN", "program": "dft", "energy_above_hull_meV_per_atom": 74, "magnetic_order": "none"}, "notes_on_the_results": {"notes": ["The conductivity would be 8% higher without four-phonon scattering, and unchanged in the relaxation-time approximation.", "Our own correction for the longest sound waves, which phono3py's mesh samples poorly, gives 11% of the conductivity.", "The grains' walls are taken to scatter every phonon. The conductivity in grains includes 0.51 W/(m K) of tunnelling, which was calculated again with the walls' scattering added to the modes' widths. The values by axis within one grain include tunnelling.", "Tunnelling isn't calculated again for the mean values without four-phonon scattering and with one isotope of each element, but is held at 0.51 W/(m K).", "By the fitted force constants, the lowest optical mode at Γ is 111 cm⁻¹, moving the atoms mostly along c, with 60% of its kinetic energy on Lu and 40% on La; and the lowest mode of the waves that double the cell, at q = (1/2, 0, 1/2), is 39 cm⁻¹, moving the atoms mostly perpendicular to c, with 54% of its kinetic energy on La, 25% on Lu and 20% on O. Under 40 cm⁻¹ the fit can be off by tens of cm⁻¹, and can hide a weak instability. A mode can be low because its atoms are heavy, so these shares needn't show which atom is held most loosely.", "At 600 K its phonons are strongly damped. Heat then also shifts their frequencies, which is left out, and can change the value by a third or more.", "A separate calculation of its harmonic spectrum, by frozen waves, found no imaginary mode at its own wavevectors.", "The remaining notes are on the crystal's structure and ground state.", "The crystal lies 74 meV per atom above another structure of this formula, one from the Materials Project in space group Pnma."]}, "run_times": {"this_property": ["Drawing of randomly displaced supercells: 2 s on 4 vCPUs (AMD EPYC).", "r²SCAN single point, 120 runs: from 13 s (30 atoms, 6 k-points) to 35 s (50 atoms, 6 k-points) on 4 vCPUs (AMD EPYC), summing to 48 min.", "r²SCAN single point, 26 runs: from 8 s (50 atoms, 2×2×2 k-mesh) to 17 s (50 atoms, 12 k-points) on 16 vCPUs (AMD EPYC), summing to 5.5 min.", "r²SCAN DFPT permittivity and Born charges with their ground state (10 atoms, 4×4×4 k-mesh, further k-points of its own for the field's response): 12 s on 16 vCPUs (AMD EPYC).", "phono3py and FourPhonon, phonon Boltzmann transport with three-phonon scattering and randomly sampled four-phonon processes, after a fit of force constants to given forces (10 atoms, 1,089 three-phonon q-points): 5.1 min on 16 vCPUs (AMD EPYC).", "Together these used 6.0 vCPU-hours."]}}